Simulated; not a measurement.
{"formula": "WO3", "space_group": "P2_1/c", "property": "the gap in a hybrid made for molecules, with unscreened exchange at long range", "method": {"name": "a long-range corrected hybrid, starting from the crystal as relaxed in r²SCAN", "program": "dft", "settings": {"hybrid": "CAM-B3LYP"}, "run_in": "CAM-B3LYP", "as_run": ["The DFT code calculated the crystal as relaxed in r²SCAN, with no atom moved, in CAM-B3LYP, which has 19% exact exchange at short range and 65% at long range, with parameters fitted to molecules."], "in_general": "CAM-B3LYP (Yanai et al., 2004) and LC-ωPBE (Vydrov and Scuseria, 2006) lack a crystal's screening. Spin–orbit coupling and zero-point motion are left out. Allowing for those, in our tests CAM-B3LYP's gaps were 1 to 3 eV too wide in semiconductors and main-group oxides, and LC-ωPBE's 4 to 5, reaching 5 and 7 with partly filled d shells. CAM-B3LYP was within about 1 eV in alkali halides and alkaline-earth fluorides. The DFT code gives the levels and the moments. Our own scripts find the band edges, taking levels between the k-mesh's points from a like hybrid of shorter range."}, "notes": ["The DFT code calculated the crystal as relaxed in r²SCAN, with no atom moved, in CAM-B3LYP, which has 19% exact exchange at short range and 65% at long range, with parameters fitted to molecules."], "structure": {"cell": {"a": 7.341, "b": 7.554, "c": 10.603, "beta": 133.12}, "sites": [["W", "4e", 0.0331, 0.0301, 0.2807], ["W", "4e", 0.4688, 0.5255, 0.7168], ["O", "4e", 0.0229, 0.2406, 0.7353], ["O", "4e", 0.2134, 0.0106, 0.9951], ["O", "4e", 0.2238, 0.0355, 0.5055], ["O", "4e", 0.2787, 0.5339, 0.2787], ["O", "4e", 0.2801, 0.5336, 0.7807], ["O", "4e", 0.5026, 0.7405, 0.2206]], "relaxed_in": "r²SCAN", "starting_structure": "a measured one from the Crystallography Open Database"}, "values": {"band_gap_by_CAM-B3LYP_in_eV": 5.93}, "notes_on_the_results": {"notes": ["Band gap (CAM-B3LYP): 5.93 eV, direct, at Γ. r²SCAN's own gap is 2.04 eV, and direct."]}, "run_times": {"this_calculation": ["CAM-B3LYP single point (32 atoms, 3×3×3 k-mesh): 3.6 min on 16 vCPUs (AMD EPYC).", "The DFT code, double-range-separated hybrid single point with band energies (32 atoms, 3×3×3 k-mesh, bands at 6 k-points): 7.4 min on 16 vCPUs (Intel Xeon).", "Together these used 2.9 vCPU-hours."]}}